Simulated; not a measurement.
{"formula": "WB2", "space_group": "Pmmn", "property": "plasma frequency and Fermi velocity", "method": {"name": "r²SCAN", "program": "The DFT code and BoltzTraP2 26.3.1", "known_error": "In our tests on 28 metals, its plasma frequencies missed the measured ones by 13% in the median and were mostly too high, most of all in the magnets Fe and FeSn, at 1.7 and 2.6 times the measured."}, "notes": ["BoltzTraP2 interpolated the bands from 1384 irreducible k-points. The sums over the Fermi surface are at 300 K, without spin–orbit coupling. The plasma frequency is Drude's, unscreened. All electrons are taken to have one mean free path λ, which isn't calculated. Correlations that make electrons heavier are left out."], "values": {"plasma_frequency_eV": 4.5, "rms_fermi_velocity_1e5_m_per_s": 7.38, "resistivity_times_mean_free_path_1e-16_ohm_m2": 18.9, "lowest_plasma_frequency_eV": 4.04, "highest_plasma_frequency_eV": 4.99, "resistivity_times_mean_free_path_along_best_axis_1e-16_ohm_m2": 15.1, "resistivity_times_mean_free_path_along_worst_axis_1e-16_ohm_m2": 21.9}, "structure": {"origin_choice": 2, "cell": {"a": 2.917, "b": 4.649, "c": 4.214}, "sites": [["W", "2a", 0.25, 0.25, 0.1211], ["B", "4e", 0.25, 0.0573, 0.6157]], "relaxed_in": "r²SCAN", "starting_structure": "a calculated one from the Open Quantum Materials Database"}, "ground_state": {"method": "r²SCAN", "program": "dft", "energy_above_hull_meV_per_atom": 13, "magnetic_order": "none"}, "notes_on_the_results": {"notes": ["The plasma frequency is 4.99 eV along b, 4.41 along c and 4.04 along a, with a root mean square of 4.50. On their own k-mesh, these sums have 0.14 states per eV and atom at the Fermi level.", "The resistivity times λ is 15.1 × 10⁻¹⁶ Ω m² along b, 21.2 along c and 21.9 along a, with a harmonic mean of 18.9.", "The remaining notes are on the crystal's structure and ground state.", "The crystal lies 13 meV per atom above another structure of this formula, one from our own calculations in space group P6_3/mmc."]}, "run_times": {"this_property": ["r²SCAN single point with band energies, 4 runs (6 atoms, 756 k-points): from 9 s (bands at 216 k-points) to 12 s (bands at 320 k-points) on 4 vCPUs (AMD EPYC), summing to 43 s.", "r²SCAN single point with band energies (6 atoms, 756 k-points, bands at 1,384 k-points): 6 s on 16 vCPUs (AMD EPYC).", "BoltzTraP2, band interpolation and Boltzmann transport, 3 runs (6 atoms, 3 bands): from 8 s (216 irreducible k-points) to 17 s (1,384 irreducible k-points) on 4 vCPUs (AMD EPYC), summing to 35 s.", "Together these used 6.8 vCPU-minutes."]}}